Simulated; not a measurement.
{"formula": "TlMgTeI", "space_group": "P3m1", "property": "refractive index and optical absorption", "method": {"name": "r²SCAN with spin–orbit coupling, by independent particles, with the shift that would give HSE06's gap without the coupling, and without excitons, local fields or phonons", "program": "dft", "known_error": "In our tests it missed 15 measured gaps of compounds of Tl, Pb or Bi by 0.4 eV on average, mostly too low, and eight refractive indices were 4% too high."}, "notes": ["Each transition is smeared by 0.1 eV, which limits how well an onset is placed.", "In our tests on five halides of Tl or Pb, HSE06's gap with the coupling was 0.4 to 1.0 eV narrower than the measured one.", "The remaining notes are on the crystal's structure and ground state.", "Without spin–orbit coupling, the gap in r²SCAN+rVV10 of a halide of Tl or Pb is typically about 10% too narrow.", "With spin–orbit coupling a gap in r²SCAN+rVV10 is usually too narrow, so it needn't be nearer the real one than the gap without."], "values": {"refractive_index_at_long_wavelengths": 2.47, "electronic_permittivity": 6.1, "refractive_index_at_589_nm": 2.74, "refractive_index_at_589_nm_by_polarisation": {"across c": 2.7, "along c": 2.83}, "birefringence_at_long_wavelengths": 0.102, "birefringence_at_589_nm": 0.129, "abbe_number": null, "onset_of_direct_absorption_at_1_per_μm_eV": 2.67, "onset_above_band_gap_eV": 0.63, "onset_of_direct_absorption_at_10_per_μm_eV": 2.97, "direct_absorption_at_589_nm_per_μm": 0, "efficiency_of_an_ideal_solar_cell_0.5_μm_thick_by_direct_absorption_percent": 7.5}, "structure": {"cell": {"a": 4.543, "c": 8.291}, "sites": [["Tl", "1a", 0, 0, 0], ["Mg", "1b", "1/3", "2/3", 0.4072], ["Te", "1c", "2/3", "1/3", 0.2857], ["I", "1b", "1/3", "2/3", 0.7385]], "relaxed_in": "r²SCAN+rVV10", "starting_structure": "a calculated one from the Alexandria database"}, "ground_state": {"method": "r²SCAN+rVV10", "program": "dft", "energy_above_hull_meV_per_atom": 55, "magnetic_order": "none"}, "notes_on_the_results": {"notes": ["Every transition is moved up by 0.12 eV, which without the coupling would make the least direct gap 2.78 eV, as in HSE06. The coupling narrows r²SCAN's least direct gap by 0.26 eV, to 2.39 eV, which the shift makes 2.52 eV. It narrows r²SCAN's band gap by 0.40 eV, and the same change turns the 2.44 eV in HSE06 into 2.04 eV.", "The polarisations' onsets lie close together: their spread, from where one reaches 1 per μm to where all do, is 0.05 eV.", "Up to 10 eV, the mean ε₂, smoothed by 0.1 eV, has a peak of 9.4 at 4.9 eV.", "The mean index rises by 0.3157 from 656 to 486 nm, for an Abbe number of 5.5, which doesn't count, since the crystal absorbs at or near those wavelengths.", "Sunlight (AM1.5G) offers 13.6 mA/cm² above the band gap of 2.04 eV, of which a film 500 nm thick on a mirror, with no reflection at its front, absorbs 4.7 by direct transitions. With only the radiative loss of a perfect absorber with that gap, a film's efficiency would be 7.5%. With so indirect a gap a real film also absorbs with a phonon's help, as silicon does, and could be far more efficient.", "Without the coupling, by the same functional and shift, absorption would reach 1 per μm at 3.00 eV, which is 0.56 eV above its band gap of 2.44 eV; the spread between polarisations would be 0.17 eV; the index at 589 nm would be 2.63; a film's efficiency would be 4.4%."]}, "run_times": {"this_property": ["r²SCAN single point, 2 runs (4 atoms): 8 s (75 k-points) and 18 s (320 k-points) on 4 vCPUs (Intel Xeon).", "r²SCAN single point with band energies, 2 runs (4 atoms, 75 k-points): 16 s (bands at 77 k-points) and 16 s (bands at 49 k-points) on 4 vCPUs (Intel Xeon).", "HSE06 single point with band energies (4 atoms, 75 k-points, bands at 5 k-points): 38 s on 16 vCPUs (Intel Xeon).", "r²SCAN+SOC single point with band energies (4 atoms, 75 k-points, with a search for the band edges over many further k-points): 6 s on 16 vCPUs (Intel Xeon).", "r²SCAN+SOC single point with independent-particle optics (4 atoms, 144 k-points, 18,000-point k-mesh for the optics, 108 bands): 9.3 min on 16 vCPUs (Intel Xeon).", "r²SCAN single point with independent-particle optics (4 atoms, 144 k-points, 18,000-point k-mesh for the optics, 54 bands): 2.4 min on 16 vCPUs (Intel Xeon).", "r²SCAN single point with independent-particle optics (4 atoms, 144 k-points, 54 bands, k·p interpolation between the k-points): 31 s on 4 vCPUs (Intel Xeon).", "Together these used 3.4 vCPU-hours."]}}